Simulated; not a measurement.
{"formula": "K2Li(NH2)3", "space_group": "P4_2/m", "property": "elastic stiffness", "method": {"name": "r²SCAN, from the stresses under strains of about 1% with the atoms relaxed, at 0 K", "program": "dft", "known_error": "In our tests of r²SCAN on semiconductors and insulators without moments, the bulk modulus was typically 6% from the measured one (167 crystals), and the shear modulus 4%, mostly too high (57)."}, "notes": ["The constants are the independent ones, in Voigt's notation, with x along a and y in the plane of a and b.", "The first three moduli are a polycrystal's, as Hill's means of Reuss's and Voigt's bounds, and they give the sound speeds and the Debye temperature. The hydrostatic bulk modulus is a single crystal's, in the limit of zero pressure. The minimum conductivity is Cahill's estimate of what vibrations alone would carry in the same solid fully disordered, at high temperature, and isn't the crystal's.", "An elastically stable crystal can still have unstable vibrations.", "The remaining notes are on the crystal's structure and ground state.", "The gap in r²SCAN is typically 20 to 30% too narrow, by our tests."], "structure": {"cell": {"a": 6.843, "c": 11.667}, "sites": [["K", "2a", 0, 0, 0], ["K", "2f", 0.5, 0.5, 0.25], ["K", "4i", 0, 0.5, 0.1531], ["Li", "4j", 0.3613, 0.3503, 0], ["N", "4j", 0.2979, 0.6457, 0], ["N", "8k", 0.1968, 0.7157, 0.3511], ["H", "8k", 0.0648, 0.6563, 0.3731], ["H", "8k", 0.1585, 0.8181, 0.2913], ["H", "8k", 0.2635, 0.3231, 0.4319]], "relaxed_in": "r²SCAN", "starting_structure": "a measured one from the Crystallography Open Database"}, "values": {"bulk_modulus_GPa": 19.5, "shear_modulus_GPa": 11.0, "young_modulus_GPa": 27.9, "poisson_ratio": 0.26, "elastically_stable": true, "elastic_constants_GPa": {"C11": 34.8, "C12": 11.5, "C13": 13.1, "C33": 30.5, "C44": 10.5, "C66": 14.2, "C16": -1.3}, "density_g_per_cm3": 1.62, "hydrostatic_bulk_modulus_GPa": 19.5, "bulk_modulus_bounds_GPa": [19.5, 19.5], "shear_modulus_bounds_GPa": [10.9, 11.2], "universal_anisotropy_index": 0.15, "bulk_over_shear_modulus": 1.77, "young_moduli_along_x_y_z_GPa": [27.8, 27.8, 23.1], "linear_compressibilities_along_x_y_z_per_TPa": [16.3, 16.3, 18.8], "longitudinal_sound_speed_km_per_s": 4.6, "transverse_sound_speed_km_per_s": 2.61, "mean_sound_speed_km_per_s": 2.9, "debye_temperature_K": 384, "minimum_lattice_thermal_conductivity_W_per_m_K": 1.1}, "ground_state": {"method": "r²SCAN", "program": "dft", "energy_above_hull_meV_per_atom": 2, "magnetic_order": "none"}, "run_times": {"this_property": ["r²SCAN relaxation in a fixed cell for the elastic constants, 5 runs (48 atoms, 36 k-points): from 14 s (5 steps) to 27 s (6 steps) on 16 vCPUs (AMD EPYC), summing to 1.9 min."]}}